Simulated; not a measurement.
{"formula": "La2Rh7", "space_group": "P6_3/mmc", "property": "orbital make-up of the electronic states", "method": {"name": "r²SCAN, with Löwdin's projections of the states", "program": "our DFT code", "known_error": "In our tests on 61 crystals, our DFT code and VASP agreed within 0.05 eV on a centre and 1 point on a share nine times in ten, but another choice of orbitals often changes a share by 10 to 60% of itself, and typically moves a centre by 0.1 eV, or by 0.3 for an early metal's d and 0.7 for a metal's p."}, "notes": ["Our DFT code projects the states on free atoms' orbitals, made orthogonal by Löwdin's method, and our own script averages over energy, so counts and shares are approximate.", "A shell's centre is the mean energy of the middle 80% of its filled states, over all its element's atoms, and its marks are the means around their 10% and 90% points. Its count includes its share of the bonds, so a formally empty shell has one too.", "Energies are from the Fermi level, and states are counted down to −12 eV, or −17 for La 5d. A shell may have gaps between its marks, so its centre is a mean and needn't be a level. Weight in a distant band can pull a mark far out, and the centre too.", "Densities of states are of both spins, and are converged to about 5%, except beside narrow peaks and in dips. Those at the Fermi level are averaged over about 0.1 eV, so beside a steep edge they take in its tail.", "The rest of the states lies in shells that aren't named, such as most elements' outer s, or in no orbital, as between the atoms. Most metals' empty p shells aren't projected on, so their neighbours' counts and shares take in part of that weight.", "The d shell of La is wide enough to take in part of the neighbours' states, so its weight in the filled states and at the Fermi level can be too high.", "The f shell of La is empty in the free atom, so its count is mixed in from other states, and its weight in the filled states and at the Fermi level depends much on the projection."], "structure": {"cell": {"a": 5.301, "c": 26.343}, "sites": [["La", "4f", "1/3", "2/3", 0.0299], ["La", "4f", "1/3", "2/3", 0.1744], ["Rh", "2a", 0, 0, 0], ["Rh", "4e", 0, 0, 0.1676], ["Rh", "4f", "1/3", "2/3", 0.6671], ["Rh", "6h", 0.8336, 0.6672, 0.25], ["Rh", "12k", 0.1666, 0.3332, 0.5864]], "relaxed_in": "r²SCAN", "starting_structure": "a calculated one from the Materials Project"}, "values": {"filled_shells": {"La 5d": {"electrons_per_atom": 2.1, "centre_eV": -2.52, "lower_mark_eV": -4.5, "upper_mark_eV": -0.7}, "La 4f": {"electrons_per_atom": 0.2, "centre_eV": -1.69, "lower_mark_eV": -3.8, "upper_mark_eV": -0.4}, "Rh 4d": {"electrons_per_atom": 8.2, "centre_eV": -2.43, "lower_mark_eV": -4.4, "upper_mark_eV": -0.6}}, "states_at_the_fermi_level_per_eV_per_atom": 0.96, "mean_states_per_eV_per_atom_in_ranges_from_the_fermi_level": {"−1.5 to 0 eV": 1.57, "−0.3 to 0 eV": 1.16, "0 to 0.3 eV": 0.85, "0 to 1.5 eV": 0.7}, "shares_at_the_fermi_level_percent": {"Rh 4d": 81, "La 5d": 7, "La 4f": 1, "the rest": 10}, "states_at_the_fermi_level_per_eV_per_atom_of_its_element": {"La 5d": 0.31, "La 4f": 0.054, "Rh 4d": 1.01}}, "ground_state": {"method": "r²SCAN", "program": "our DFT code", "energy_above_hull_meV_per_atom": 9, "magnetic_order": "none"}, "notes_on_the_results": {"notes": ["Within 1.5 eV of the Fermi level the density of states, per eV and atom and averaged over about 0.1 eV, is highest (1.99) at −0.75 eV. Within 1.5 eV of the Fermi level it is lowest (0.41) at the upper end of that range."]}, "run_times": {"this_property": ["Our DFT code, r²SCAN single point with density of states (36 atoms, 192 k-points, 588-point k-mesh for the density of states): 9.4 min on 16 vCPUs (Intel Xeon)."]}}